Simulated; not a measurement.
{"formula": "Co2As2O7", "space_group": "Cm", "property": "altermagnetism and spin splitting", "method": {"name": "r²SCAN+U (U = 2.3 eV on Co)", "program": "dft", "known_error": "Its classing of a given order agreed with a second analysis for all 137 antiferromagnets in our tests, so it is as sure as the calculated order and structure."}, "notes": ["The remaining notes are on the crystal's structure and ground state.", "In our tests on oxides, the gap in r²SCAN with a U missed measured ones by 0.5 eV on average, and was about as often too wide as too narrow.", "r²SCAN+U can choose the wrong magnetic order, or give one to a crystal that really has none."], "caution": "The crystal's structure or ground state is in some doubt; see the notes after the results.", "structure": {"cell": {"a": 6.539, "b": 8.54, "c": 4.79, "beta": 102.24}, "sites": [["Co", "4b", 0, 0.1922, 0], ["As", "2a", 0.252, 0, 0.6052], ["As", "2a", 0.7212, 0, 0.4146], ["O", "2a", 0.1162, 0, 0.2645], ["O", "2a", 0.5135, 0, 0.5775], ["O", "2a", 0.9117, 0, 0.715], ["O", "4b", 0.2248, 0.3377, 0.2201], ["O", "4b", 0.2534, 0.168, 0.7908]], "relaxed_in": "r²SCAN+U (U = 2.3 eV on Co)", "starting_structure": "a calculated one from the Materials Project"}, "values": {"is_altermagnet": false, "largest_spin_moment_within_a_sphere_μB": 2.61, "best_other_order_less_best_altermagnet_meV_per_magnetic_atom": -1.6}, "ground_state": {"method": "r²SCAN+U", "program": "dft", "energy_above_hull_meV_per_atom": 19, "magnetic_order": "antiferromagnetic"}, "notes_on_the_results": {"notes": ["In the calculated order, spins are opposed in all of the Co–Co pairs at 3.28 Å and in all at 3.42 Å. The real crystal's pattern can be another.", "It isn't an altermagnet, since a translation takes one spin's atoms to the other's, which makes the two spins' bands the same at every k-point. Of the orders that were searched, the best altermagnet lies 1.6 meV per Co higher. That compares the best order of each sort on the structure and k-points of the search's rougher runs, and so leaves out what each gains by relaxing.", "The remaining notes are on the crystal's structure and ground state.", "The crystal's relaxation began in space group P1 with 11 atoms in the primitive cell, and ended within 0.03 Å of the higher symmetry of space group Cm.", "Another structure of this formula, a measured one (COD 2104872) in space group P-1, lies 6 meV per atom below the crystal."]}}